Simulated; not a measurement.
{"formula": "Pr4O4(PO4)Cl", "space_group": "Pmn2_1", "property": "refractive index and optical absorption", "method": {"name": "r²SCAN by independent particles, moved to HSE06's gap, without excitons, local fields, phonons or spin–orbit coupling", "program": "our DFT code"}, "notes": ["The 4f electrons of Pr are held in the core, so every transition from or to them is missing, and the real crystal can absorb light below these onsets.", "The onsets share the error of HSE06's gap. In our tests on 19 crystals other than halides to which it gave over 6 eV, HSE06 missed the measured gap, mostly an edge of absorption, by 0.65 eV on average, and was usually too narrow.", "Coordinates of k are in the reciprocal axes of the conventional cell.", "The remaining notes are on the crystal's structure and ground state.", "Pr is calculated as trivalent, with its 4f electrons held in the core, so their moment and levels are left out. Its PAW file is pslibrary's, regenerated with an added f projector that was set by agreement with VASP.", "Pr's filled 4f level can really lie above the anions' bands, and narrow the gap greatly.", "The gap in r²SCAN is usually too narrow, unless a real 4f level lies inside it."], "caution": "The crystal's structure or ground state is in some doubt; see the notes after the results.", "structure": {"cell": {"a": 13.161, "b": 5.824, "c": 5.885}, "sites": [["Pr", "4b", 0.1599, 0.0116, 0], ["Pr", "4b", 0.1668, 0.4927, 0.4717], ["P", "2a", 0, 0.5271, 0.9393], ["O", "2a", 0, 0.4392, 0.69], ["O", "2a", 0, 0.7919, 0.9326], ["O", "4b", 0.0944, 0.4359, 0.064], ["O", "4b", 0.2335, 0.7548, 0.7406], ["O", "4b", 0.2531, 0.7589, 0.2329], ["Cl", "2a", 0, -0.0221, 0.4057]], "relaxed_in": "r²SCAN", "starting_structure": "a calculated one from the Materials Project"}, "values": {"refractive_index_at_long_wavelengths": 1.88, "electronic_permittivity": 3.55, "refractive_index_at_589_nm": 1.91, "refractive_index_at_589_nm_by_polarisation": {"along a": 1.87, "along b": 1.93, "along c": 1.93}, "birefringence_at_long_wavelengths": 0.056, "birefringence_at_589_nm": 0.06, "abbe_number": 46, "onset_of_direct_absorption_at_1_per_μm_eV": 6.32, "onset_above_band_gap_eV": 0.28, "onset_of_direct_absorption_at_10_per_μm_eV": 6.6, "direct_absorption_at_589_nm_per_μm": 0, "efficiency_of_an_ideal_solar_cell_0.5_μm_thick_by_direct_absorption_percent": 0.0}, "ground_state": {"method": "r²SCAN", "program": "our DFT code", "energy_above_hull_meV_per_atom": 2, "magnetic_order_without_4f_moments": "none"}, "notes_on_the_results": {"notes": ["Every transition is moved up by 0.97 eV, which makes the least direct gap 6.14 eV, as in HSE06. The band gap in HSE06 is 6.03 eV, and without phonons nothing is absorbed between the two.", "The transition across r²SCAN's least direct gap, at the zone-boundary point k = (0, 0.5, 0), is weak: its Kane energy 2|p|²/m is 0.03 eV, as a mean over polarisations (0.00 along a, 0.00 along b and 0.09 along c). That is summed over the 2 transitions within about 0.03 eV of the lowest. The first transition at that point whose mean Kane energy is 1 eV or more lies 1.16 eV higher.", "Some polarisation reaches 1 per μm at 6.30 eV, and at 6.45 eV all of them do, a spread of 0.15 eV. By axis, it is first reached at 6.45 eV along a, 6.30 eV along b and 6.32 eV along c.", "Up to 13 eV, the mean ε₂, smoothed, has a peak of 6.4 at 10.5 eV.", "The remaining notes are on the crystal's structure and ground state.", "The crystal's relaxation moved far from the starting structure."], "on_the_method": {"known_error": "We have no test with 4f electrons held in the core, and in our tests on 54 other crystals with direct gaps over 1.2 eV, it missed the refractive index measured below the gap by 3% on average."}}, "run_times": {"this_property": ["Our DFT code, HSE06 single point with band energies (28 atoms, 18 k-points, bands at 8 k-points): 8.1 min on 16 vCPUs (AMD EPYC).", "Our DFT code, r²SCAN single point with independent-particle optics, 2 runs (28 atoms, 48 k-points): 75 s (1 k-point for the optics, 97 empty bands) and 15 min (132 empty bands) on 4 vCPUs (AMD EPYC).", "Together these used 3.2 vCPU-hours."]}}